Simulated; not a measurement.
{"formula": "Bi2W2O9", "space_group": "Pbcn", "property": "Seebeck coefficient against doping and temperature", "of": {"carriers": "electrons"}, "method": {"name": "Boltzmann equation at a constant relaxation time, on r²SCAN's bands with spin–orbit coupling", "program": "The DFT code and BoltzTraP2 26.3.1", "known_error": "In our only tests with gaps over 1 eV in r²SCAN, on three oxides and TiCoSb, whose gaps reach 2.2 eV, it fell short of all 14 measured coefficients, typically by a third. Our checks add no k-points between the lines that a note describes, so a value can occasionally be off by several times what they show, above all where many bands cross near an edge, as in a supercell."}, "notes": ["Each mass is that of one parabolic band with as many electrons and the same conductivity or Seebeck coefficient.", "While one sign of carrier conducts, the coefficient depends on how the relaxation time changes with energy, and not on its length. The second set of values has scattering in proportion to the density of states, which in doped crystals missed measurements by more, nearly always falling short, and sometimes had the wrong sign.", "The highest power factor is sought among the dopings of 10¹⁷ to 10²¹ per cm³ that give the coefficient the carriers' own sign, and leave the Fermi level within 0.5 eV of the gap.", "Doping only moves the Fermi level in the static crystal's bands, which is crude at 10²¹ per cm³. Phonon drag and polarons are left out, and whether the crystal can be so doped or so heated isn't calculated."], "caution": "Some of these results are doubtful; see the notes after them.", "values": {"net_doping_per_cm3": [1e+18, 1e+19, 1e+20, 1e+21], "seebeck_coefficient_microvolt_per_K": {"300 K": [-576, -378, -180, -45], "600 K": [-646, -448, -252, -94], "900 K": [-702, -504, -308, -137]}, "seebeck_coefficient_with_scattering_by_density_of_states_microvolt_per_K": {"300 K": [-560, -362, -164, 0], "600 K": [-614, -415, -216, -34], "900 K": [-653, -454, -256, -71]}, "seebeck_coefficient_by_axis_microvolt_per_K": {"a": {"300 K": [-643, -447, -270, null], "600 K": [null, null, null, null], "900 K": [null, null, null, null]}, "b": {"300 K": [-570, -372, -174, -49], "600 K": [-640, -442, -247, -100], "900 K": [-701, -503, -308, -143]}, "c": {"300 K": [-580, -382, -185, -41], "600 K": [-649, -451, -254, -89], "900 K": [-701, -503, -307, -132]}}, "conductivity_over_relaxation_time_1e18_per_ohm_m_s": {"300 K": [0.027, 0.27, 2.6, 16], "600 K": [0.022, 0.21, 2.1, 15], "900 K": [0.018, 0.17, 1.7, 14]}, "conductivity_over_relaxation_time_by_axis_1e18_per_ohm_m_s": {"a": {"300 K": [9.5e-05, 0.00095, 0.0099, null], "600 K": [null, null, null, null], "900 K": [null, null, null, null]}, "b": {"300 K": [0.034, 0.34, 3.3, 18], "600 K": [0.026, 0.26, 2.5, 18], "900 K": [0.021, 0.21, 2.1, 16]}, "c": {"300 K": [0.045, 0.45, 4.4, 30], "600 K": [0.038, 0.38, 3.7, 27], "900 K": [0.031, 0.31, 3.0, 24]}}, "fermi_level_above_the_conduction_band_bottom_eV": {"300 K": [-0.12, -0.06, 0.01, 0.17], "600 K": [-0.29, -0.17, -0.04, 0.15], "900 K": [-0.48, -0.3, -0.11, 0.11]}, "conductivity_mass_in_electron_masses": {"300 K": [1.1, 1.1, 1.1, 1.8], "600 K": [1.3, 1.3, 1.4, 1.9], "900 K": [1.6, 1.6, 1.7, 2.1]}, "seebeck_mass_in_electron_masses": {"300 K": [1.9, 1.9, 1.7, 1.5], "600 K": [1.6, 1.6, 1.6, 1.7], "900 K": [1.7, 1.7, 1.7, 1.8]}, "highest_power_factor_over_relaxation_time_1e10_W_per_m_K2_s": {"300 K": 8.3, "600 K": 16, "900 K": 26}, "doping_at_that_power_factor_per_cm3": {"300 K": 1e+20, "600 K": 3e+20, "900 K": 8e+20}, "seebeck_coefficient_at_that_power_factor_microvolt_per_K": {"300 K": -177, "600 K": -169, "900 K": -149}, "gap_of_these_bands_eV": 2.72}, "structure": {"cell": {"a": 23.836, "b": 5.436, "c": 5.458}, "sites": [["Bi", "8d", 0.1963, 0.2282, 0.1342], ["W", "8d", 0.0764, 0.2543, 0.6666], ["O", "4c", 0, 0.6911, 0.25], ["O", "8d", 0.0655, 0.0424, 0.4254], ["O", "8d", 0.0879, 0.4694, 0.9937], ["O", "8d", 0.1515, 0.1809, 0.7268], ["O", "8d", 0.2498, 0.012, 0.4141]], "relaxed_in": "r²SCAN", "starting_structure": "a measured one from the Crystallography Open Database"}, "ground_state": {"method": "r²SCAN", "program": "dft", "energy_above_hull_meV_per_atom": 0, "magnetic_order": "none"}, "notes_on_the_results": {"notes": ["The bands have a gap of 2.72 eV, against a gap of 2.82 eV without spin–orbit coupling.", "The sums count the calculated bands' states within 1.2 eV of the band edges, with BoltzTraP2's limit on the Fermi function's argument (fd._FD_XMAX) set to 60. For the second set, our script finds the mean squared velocity at each energy in bins of 0.005 meV, on up to eight randomly shifted k-meshes.", "BoltzTraP2 interpolated the bands from 603 k-points that symmetry leaves distinct, and misses further points near the edges by about 1 meV. The crystal's lattice planes lie up to 23.8 Å apart, so each k-point near a band edge was put on a line of 16 across the zone, at right angles to those planes. As a check, the sums were repeated with lines of half as many, and with a Fourier series that is smoother from one line to the next, each time with other random shifts. That changes the given tables of Seebeck coefficients and conductivities by 4% or less, with a coefficient's size taken as at least 86 μV/K and at most 500. Any that it changes by over 5%, or doesn't give, is null, as is an axis's coefficient wherever its conductivity is. So is any mass or power factor that rests on one, or itself changes by over 10%, or whose best doping isn't settled.", "The values without an axis are for grains of all orientations side by side. It can conduct under 5% as well along a as it does at best, so the coefficient there is of little use.", "The remaining notes are on the crystal's structure and ground state.", "The crystal's relaxation began in space group Pna2_1 with 52 atoms in the primitive cell, and ended within 0.03 Å of the higher symmetry of space group Pbcn.", "Without spin–orbit coupling, a wide gap in r²SCAN of an oxide of Bi is typically within about 10% of the measured edge of absorption."]}, "run_times": {"this_property": ["r²SCAN+SOC single point with band energies, 3 runs (52 atoms, 18 k-points): from 4.1 min (bands at 18 k-points) to 12 min (bands at 88 k-points) on 16 vCPUs (Intel Xeon), summing to 22 min.", "r²SCAN+SOC single point with band energies, 6 runs (52 atoms, 18 k-points): from 6.6 min (bands at 84 k-points) to 19 min (bands at 83 k-points) on 16 vCPUs (Intel Xeon), summing to 76 min.", "BoltzTraP2, band interpolation and Boltzmann transport, 3 runs (52 atoms, 41 bands): from 37 s (335 irreducible k-points) to 2.4 min (603 irreducible k-points) on 4 vCPUs (AMD EPYC), summing to 4.2 min.", "Together these used 26 vCPU-hours."]}}